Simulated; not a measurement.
{"formula": "ZrO2", "space_group": "P2_1/c", "property": "point defect", "of": {"defect": "S on O's site", "site": ["O", "4e", 0.4311, 0.1671, 0.6554]}, "method": {"name": "HSE06 supercell at one k-point, with the atoms held where r²SCAN left them after a search in PBEsol, and corrected for its size", "program": "VASP 6.6.1, with our DFT code for the band gap and the permittivities, and pydefect 0.10.1 for the correction"}, "notes": ["No charge more positive than +4 was calculated, though it may reach one, so a level may be missing. An electron that might trap itself beside it wasn't sought. Only the nearest neighbours are listed, so longer bonds may be left out.", "The remaining notes are on the crystal's structure and ground state.", "The gap in r²SCAN is typically 20 to 30% too narrow, by our tests."], "caution": "Some of these results are doubtful; see the notes after them.", "structure": {"cell": {"a": 5.154, "b": 5.226, "c": 5.331, "beta": 99.41}, "sites": [["Zr", "4e", 0.2239, 0.0421, 0.2903], ["O", "4e", 0.0503, 0.7573, 0.0222], ["O", "4e", 0.4311, 0.1671, 0.6554]], "relaxed_in": "r²SCAN", "starting_structure": "a calculated one from the Open Quantum Materials Database"}, "values": {"host_band_gap_eV": 5.21, "stable_charges": [4, 2, 0], "further_charges_may_be_stable": true, "transition_levels": [{"charges": "+4/+2", "above_valence_band_eV": 1.6, "below_conduction_band_eV": 3.61}, {"charges": "+2/0", "above_valence_band_eV": 2.07, "below_conduction_band_eV": 3.14}]}, "ground_state": {"method": "r²SCAN", "program": "our DFT code", "energy_above_hull_meV_per_atom": 0, "magnetic_order": "none"}, "notes_on_the_results": {"notes": ["Charges from +4 to −2 were calculated, in a supercell of 72 atoms whose images lie 9.6 Å apart. There, at one mean-value k-point, away from Γ, VASP relaxed 25 defect structures with PBEsol, and then, with r²SCAN, the best at each charge that the defect held. A relaxation stops, often at its first step in the second functional, once it is predicted to gain under 4 meV more in the first or 8 meV in the second, and that gain is counted. One that runs out of steps may have up to 50 meV left. The size correction (after Kumagai and Oba) uses a static permittivity of 17 to 23 by axis. Of two sites it is on the one that is lowest at a charge of 0, by 0.37 eV in PBEsol. Its other charges were started only there, and on another site its levels may differ.", "VASP then ran HSE06 on seven of the defect's structures and on the perfect cell, with the atoms held. Those are the states that were stable in r²SCAN or might become so, and the hybrid hasn't tested any other charge. The valence-band top is the perfect cell's highest level, moved by r²SCAN's step from its k-point to the true top, and the gap of 5.2 eV is HSE06's by our DFT code.", "As the Fermi level rises through the gap, the defect's charge goes from +4 to +2, then 0. (+4/+2) lies 1.60 eV above the valence-band top and 3.61 eV below the conduction-band bottom. It takes more than one electron at once (negative U), and there the charge +3 lies 0.40 eV higher. (+2/0) lies 2.07 eV above the valence-band top and 3.14 eV below the conduction-band bottom. It takes more than one electron at once (negative U), and there the charge +1 lies 0.47 eV higher. No negative state was found to be stable in the gap (though the crossing (0/−2) lies only 0.01 eV inside the conduction band).", "Counting from the valence-band top, the study from r²SCAN's energies, in the same gap, has (+4/+2) at 1.50 eV; (+2/0) at 1.98 eV; (0/−2) at 5.13 eV.", "At a charge of 0, it has 3 Zr at 2.40 to 2.61 Å and 5 O at 2.69 to 2.88 Å, where O had 3 Zr at 2.05 to 2.16 Å and 5 O at 2.55 to 2.97 Å, and lies 0.8 Å off the site. At a charge of +2, it has 1 O at 1.75 Å, where O had 3 Zr at 2.05 to 2.16 Å (of which 3 Zr are now 2.42 to 3.35 Å away), and lies 1.5 Å off the site. At a charge of +4, it has 2 O at 1.61 Å, where O had 3 Zr at 2.05 to 2.16 Å (of which 3 Zr are now 2.51 to 3.08 Å away), and lies 1.2 Å off the site, and one O atom has moved 0.8 Å towards the defect's site.", "At a charge of +4, HSE06 leaves a force of 0.8 eV/Å, net of any in the perfect cell, on an atom, so that state might gain up to some tenths of an eV by relaxing.", "HSE06 often makes so wide a gap too narrow, by a few tenths of an eV or, in the widest, by over 2 eV, so levels may lie further from one edge or both than is given, and one just inside the true gap may be missed.", "The remaining notes are on the crystal's structure and ground state.", "The crystal's relaxation moved far from the starting structure."], "on_the_method": {"known_error": "This sort of defect wasn't checked systematically, but donors' levels deeper than 0.1 eV were 0.3 eV from measured ones on average, and anion vacancies' 0.5 eV."}}, "run_times": {"this_property": ["Our DFT code, r²SCAN single point (12 atoms, 72 k-points): 22 s on 4 vCPUs (Intel Xeon).", "Our DFT code, HSE06 single point with band energies (12 atoms, 40 k-points, bands at 3 k-points): 31 s on 16 vCPUs (AMD EPYC).", "Our DFT code, r²SCAN single point with band energies (12 atoms, 126 k-points, bands at 4 k-points): 12 s on 4 vCPUs (Intel Xeon).", "Our DFT code, r²SCAN DFPT Γ-point phonons, permittivity and Born charges with their ground state (12 atoms, 72 k-points, further k-points of its own for the field's response): 23 s on 16 vCPUs (AMD EPYC).", "pydefect, finite-size charge corrections, 32 runs: 2 to 3 s each on 4 vCPUs, summing to 83 s.", "Its runs, timed or not, include those on the perfect crystal, and the semilocal search for the defect's structures."]}}